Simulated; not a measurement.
{"formula": "KIO3", "space_group": "R3c", "property": "large polarons", "method": {"name": "r²SCAN, by Fröhlich's model and Feynman's solution of it, from the band masses, the Born charges and the vibrations at Γ", "program": "dft", "known_error": "In our tests on six simple semiconductors and halides, the electrons' coupling lay within 20% of the value that follows from measurements in five (listed by Devreese, arXiv:cond-mat/0004497) and was half of it in CuCl (whose measured phonon we took from memory), and holes, edges of d or f bands and compounds of Pb, Bi or Po weren't tested."}, "notes": ["Spin–orbit coupling is left out. Where an edge is made of the levels of I, other than s levels, it can change that carrier's mass severalfold, and the other values change with the mass.", "Masses are in electron masses, at the polar phonons' energy from each band edge, and α is the Fröhlich coupling. The model leaves out short-range forces, which can trap a carrier whatever its α.", "The remaining notes are on the crystal's structure and ground state.", "The gap in r²SCAN is typically 20 to 30% too narrow, by our tests.", "With spin–orbit coupling a gap in r²SCAN is usually too narrow, so it needn't be nearer the real one than the gap without."], "structure": {"cell": {"a": 6.295, "c": 15.536}, "sites": [["K", "6a", 0, 0, 0], ["I", "6a", 0, 0, 0.2496], ["O", "18b", 0.047, 0.4632, 0.4711]], "relaxed_in": "r²SCAN", "starting_structure": "a calculated one from the Materials Project"}, "values": {"electron_frohlich_coupling": 3.89, "electron_polaron_binding_meV": 117, "electron_polaron_mass_m_e": 1.7, "hole_frohlich_coupling": 4.97, "hole_polaron_binding_meV": 152, "hole_polaron_mass_m_e": 4.1, "mean_longitudinal_polar_phonon_meV": 28}, "ground_state": {"method": "r²SCAN", "program": "dft", "energy_above_hull_meV_per_atom": 0, "magnetic_order": "none"}, "notes_on_the_results": {"notes": ["ε∞ is 3.29 and ε₀ is 9.26, and 1/ε∞ − 1/ε₀, as a mean over directions, is 0.196. The longitudinal polar modes that screen most lie between 10 and 100 meV. One mean stands for them only roughly.", "Electrons, at Γ: the conductivity mass is 0.67, and α uses ⟨√m⟩² = 0.65, over 2 bands. Summed over the polar modes, α is 3.89, and with a mean phonon of 28 meV the length √(ħ/2mω) is 14.4 Å. The polaron is bound by 117 meV, and its mass is 1.7. The bands' mixing, which is left out, would make the polaron heavier. By direction and band, the masses run from about 0.35 to 1.4 or more, so one mass stands for them only roughly.", "Holes, at Γ: the conductivity mass is 1.1, and α uses ⟨√m⟩² = 1.1. Summed over the polar modes, α is 4.97, and with a mean phonon of 28 meV the length √(ħ/2mω) is 11.3 Å. The polaron is bound by 152 meV, and its mass is 4.1."]}, "run_times": {"this_property": ["r²SCAN DFPT Γ-point phonons, permittivity and Born charges with their ground state (10 atoms, 4×4×4 k-mesh, further k-points of its own for the field's response): 29 s on 16 vCPUs (AMD EPYC).", "r²SCAN single point with band energies (10 atoms, 4×4×4 k-mesh, bands at 56 k-points): 25 s on 4 vCPUs (Intel Xeon).", "Together these used 9.4 vCPU-minutes."]}}